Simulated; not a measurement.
{"formula": "C12H12Cl4Cu2N6", "space_group": "C2/c", "property": "electric field gradients and quadrupole couplings", "method": {"name": "r²SCAN+rVV10", "program": "dft", "known_error": "In our tests on 74 crystals, none a known magnet or with a U, 83 quadrupole couplings lay typically 10% from the measured ones, but small ones can be far off, and in four salts with nearly degenerate d orbitals Fe's Mössbauer splittings were mostly 1.6 to 3 times too large."}, "notes": ["The gradients are for atoms at rest. Vzz is the tensor's principal value of largest size. A coupling is the size of eQVzz/h, for the isotope's tabulated quadrupole moment Q (Stone, IAEA, INDC(NDS)-0833, 2021). A site's number counts its element's sites in the structure's order.", "The gradients are those of the magnetic state, whose order, uneven filling of the orbitals or slight distortion can give a site a gradient or an asymmetry that the structure's symmetry forbids. Where it makes a site's atoms differ, the largest is given. An NQR line leaves out the hyperfine field of that order, which would split it.", "Our tests had no ²H, and no ¹⁴N in a molecule. Where water or a CH₃, NH₃ or NH₄ group turns, a measured coupling is an average, and can be far smaller.", "The remaining notes are on the crystal's structure and ground state.", "r²SCAN binds monovalent Cu in halides too weakly against divalent Cu and the metal, by 0.3 to 0.5 eV for each Cu atom in our tests against measurement. So it makes the real CuCl, CuBr and CuI unstable, and halides with less Cu too stable.", "Without a U, the gap in r²SCAN+rVV10 of a compound with moments on an open d shell can be several times too narrow.", "r²SCAN+rVV10 can choose the wrong magnetic order, or give one to a crystal that really has none."], "caution": "Some of these results are doubtful; see the notes after them.", "values": {"sites": {"Cu": {"Vzz_1e21_V_per_m2": -10.0, "asymmetry": 0.38, "Vzz_axis": "at 83° to its shortest bond (to N)", "isotope": "63Cu", "quadrupole_coupling_size_MHz": 53.3, "highest_NQR_line_MHz": 27.3}, "C1": {"Vzz_1e21_V_per_m2": 3.43, "asymmetry": 0.14}, "C2": {"Vzz_1e21_V_per_m2": -2.04, "asymmetry": 0.79}, "C3": {"Vzz_1e21_V_per_m2": 2.59, "asymmetry": 0.56}, "C4": {"Vzz_1e21_V_per_m2": 4.29, "asymmetry": 0.09}, "C5": {"Vzz_1e21_V_per_m2": 3.44, "asymmetry": 0.94}, "C6": {"Vzz_1e21_V_per_m2": 3.35, "asymmetry": 0.24}, "N1": {"Vzz_1e21_V_per_m2": 7.91, "asymmetry": 0.3, "isotope": "14N", "quadrupole_coupling_size_MHz": 3.91, "highest_NQR_line_MHz": 3.22}, "N2": {"Vzz_1e21_V_per_m2": -5.5, "asymmetry": 0.06, "isotope": "14N", "quadrupole_coupling_size_MHz": 2.72, "highest_NQR_line_MHz": 2.08}, "N3": {"Vzz_1e21_V_per_m2": -6.67, "asymmetry": 0.38, "isotope": "14N", "quadrupole_coupling_size_MHz": 3.3, "highest_NQR_line_MHz": 2.78}, "H1": {"Vzz_1e21_V_per_m2": 2.82, "asymmetry": 0.05, "isotope": "2H", "quadrupole_coupling_size_MHz": 0.195, "highest_NQR_line_MHz": 0.148}, "H2": {"Vzz_1e21_V_per_m2": 2.82, "asymmetry": 0.03, "isotope": "2H", "quadrupole_coupling_size_MHz": 0.195, "highest_NQR_line_MHz": 0.148}, "H3": {"Vzz_1e21_V_per_m2": 2.76, "asymmetry": 0.06, "isotope": "2H", "quadrupole_coupling_size_MHz": 0.191, "highest_NQR_line_MHz": 0.146}, "H4": {"Vzz_1e21_V_per_m2": 3.37, "asymmetry": 0.16, "isotope": "2H", "quadrupole_coupling_size_MHz": 0.233, "highest_NQR_line_MHz": 0.184}, "H5": {"Vzz_1e21_V_per_m2": 2.71, "asymmetry": 0.08, "isotope": "2H", "quadrupole_coupling_size_MHz": 0.187, "highest_NQR_line_MHz": 0.144}, "H6": {"Vzz_1e21_V_per_m2": 3.33, "asymmetry": 0.18, "isotope": "2H", "quadrupole_coupling_size_MHz": 0.23, "highest_NQR_line_MHz": 0.183}, "Cl1": {"Vzz_1e21_V_per_m2": 13.3, "asymmetry": 0.22, "isotope": "35Cl", "quadrupole_coupling_size_MHz": 26.3, "highest_NQR_line_MHz": 13.3}, "Cl2": {"Vzz_1e21_V_per_m2": 12.1, "asymmetry": 0.56, "isotope": "35Cl", "quadrupole_coupling_size_MHz": 23.9, "highest_NQR_line_MHz": 12.6}}}, "structure": {"cell": {"a": 15.321, "b": 7.832, "c": 15.164, "beta": 115.75}, "sites": [["Cu", "8f", 0.1318, 0.1683, 0.4071], ["C", "8f", 0.0135, 0.1869, 0.6153], ["C", "8f", 0.0303, 0.2968, 0.0699], ["C", "8f", 0.0494, 0.3414, 0.1709], ["C", "8f", 0.0755, 0.2621, 0.9388], ["C", "8f", 0.0776, 0.1682, 0.5734], ["C", "8f", 0.0974, 0.3212, 0.0326], ["N", "8f", 0.0139, 0.281, 0.2997], ["N", "8f", 0.0556, 0.2189, 0.4822], ["N", "8f", 0.1259, 0.4351, 0.2253], ["H", "8f", 0.035, 0.1392, 0.6888], ["H", "8f", 0.1285, 0.2742, 0.9099], ["H", "8f", 0.1477, 0.1085, 0.6126], ["H", "8f", 0.147, 0.4457, 0.2985], ["H", "8f", 0.1668, 0.3814, 0.0751], ["H", "8f", 0.1767, 0.4663, 0.2019], ["Cl", "8f", 0.1801, 0.0419, 0.3029], ["Cl", "8f", 0.2421, 0.4551, 0.4614]], "relaxed_in": "r²SCAN+rVV10", "starting_structure": "a measured one from the Crystallography Open Database"}, "ground_state": {"method": "r²SCAN+rVV10", "program": "dft", "energy_above_hull_meV_per_atom": 215, "magnetic_order": "antiferromagnetic"}, "notes_on_the_results": {"notes": ["By Löwdin's projections, Cu's d orbitals hold 9.39 electrons, and dxy + dx²−y² − (dxz + dyz)/2 − dz² is −0.51, with z along the axis of Vzz. These counts move charge from anions to cations, so they compare only between sites with like neighbours, and to about 0.03 electron. A positive imbalance makes Vzz more positive, but uneven p orbitals, which aren't counted, often outweigh it.", "Where the asymmetry is near 1, Vzz's sign and axis say little.", "The remaining notes are on the crystal's structure and ground state.", "Its volume ends 5% smaller than in the measured structure from which it began. The calculation leaves out thermal and zero-point expansion."]}, "run_times": {"this_property": ["r²SCAN+rVV10 single point with electric field gradients (72 atoms, 64 k-points, spin-polarised): 2.8 min on 16 vCPUs (AMD EPYC).", "r²SCAN+rVV10 single point (72 atoms, 64 k-points, spin-polarised): 3.5 min on 16 vCPUs (AMD EPYC).", "Together these used 1.7 vCPU-hours."]}}